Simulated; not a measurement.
{"formula": "Zn2SiO4", "space_group": "Pnma", "property": "point defect", "of": {"defect": "N on O's site", "site": ["O", "4c", 0.0606, 0.25, 0.2383]}, "method": {"name": "HSE06 supercell at one k-point, with the atoms held where r²SCAN left them after a search in PBEsol, and corrected for its size", "program": "VASP 6.6.1, with our DFT code for the band gap and the permittivities, and pydefect 0.10.1 for the correction", "known_error": "Only two deep acceptors' levels were checked, which were 0.06 and 0.13 eV deeper than measured."}, "notes": ["Only the nearest neighbours are listed, so longer bonds may be left out.", "The remaining notes are on the crystal's structure and ground state.", "The measured crystal that matches it was made under high pressure, and may be only metastable at normal pressure.", "A real form can lie above another if it is made at high pressure or temperature. DFT can also misrank two forms, as r²SCAN puts rutile above anatase, and hcp Co above bcc.", "The gap in r²SCAN is typically 20 to 30% too narrow, by our tests."], "caution": "Some of these results are doubtful; see the notes after them.", "structure": {"cell": {"a": 10.279, "b": 6.657, "c": 5.064}, "sites": [["Zn", "8d", 0.156, 0.0004, 0.1755], ["Si", "4c", 0.4079, 0.25, 0.1767], ["O", "4c", 0.0606, 0.25, 0.2383], ["O", "4c", 0.3878, 0.25, 0.8567], ["O", "8d", 0.1629, 0.5497, 0.795]], "relaxed_in": "r²SCAN", "starting_structure": "a measured one from the Crystallography Open Database"}, "values": {"host_band_gap_eV": 4.71, "stable_charges": [0, -1], "transition_levels": [{"charges": "0/-1", "above_valence_band_eV": 3.01, "below_conduction_band_eV": 1.7}]}, "ground_state": {"method": "r²SCAN", "program": "our DFT code", "energy_above_hull_meV_per_atom": 14, "magnetic_order": "none"}, "notes_on_the_results": {"notes": ["Charges from +1 to −1 were calculated, in a supercell of 112 atoms whose images lie 12.1 Å apart. There, at one mean-value k-point, away from Γ, VASP relaxed ten defect structures with PBEsol, and then, with r²SCAN, the best at each charge that the defect held. A relaxation stops, often at its first step in the second functional, once it is predicted to gain under 4 meV more in the first or 8 meV in the second, and that gain is counted. One that runs out of steps may have up to 50 meV left. The size correction (after Kumagai and Oba) uses a static permittivity of 6.2 to 6.8 by axis. Of three sites it is on the one that is lowest at a charge of −1, by 0.02 and 0.05 eV in PBEsol. Its other charges were started only there, and on another site its levels may differ.", "VASP then ran HSE06 on three of the defect's structures and on the perfect cell, with the atoms held. Those are the states that were stable in r²SCAN or might become so, and the hybrid hasn't tested any other charge. The valence-band top is the perfect cell's highest level, moved by r²SCAN's step from its k-point to the true top, and the gap of 4.7 eV is HSE06's by our DFT code.", "As the Fermi level rises through the gap, the defect's charge goes from 0 to −1. (0/−1) lies 3.01 eV above the valence-band top and 1.70 eV below the conduction-band bottom. No positive state was found to be stable in the gap.", "Counting from the valence-band top, the study from r²SCAN's energies, in the same gap, has (+1/0) at 0.17 eV; (0/−1) at 3.04 eV.", "At a charge of −1, it has 1 Si at 1.64 Å and 2 Zn at 1.86 Å, where O had 1 Si at 1.63 Å and 2 Zn at 1.96 Å. At a charge of 0, with one unpaired electron and 85% of the atoms' spin on one N, it has 1 Si at 1.73 Å and 2 Zn at 1.94 Å, where O had 1 Si at 1.63 Å and 2 Zn at 1.96 Å.", "HSE06 often makes so wide a gap too narrow, by a few tenths of an eV or, in the widest, by over 2 eV, so levels may lie further from one edge or both than is given, and one just inside the true gap may be missed.", "The remaining notes are on the crystal's structure and ground state.", "The crystal lies 14 meV per atom above another structure of this formula, a measured one (COD 9007627) in space group R-3."]}, "run_times": {"this_property": ["Our DFT code, r²SCAN single point (28 atoms, 36 k-points): 15 s on 4 vCPUs (AMD EPYC).", "Our DFT code, HSE06 single point (28 atoms, 18 k-points): 49 s on 16 vCPUs (AMD EPYC).", "Our DFT code, r²SCAN single point with band energies (28 atoms, 64 k-points, bands at 4 k-points): 20 s on 4 vCPUs (AMD EPYC).", "Our DFT code, r²SCAN DFPT Γ-point phonons, permittivity and Born charges with their ground state (28 atoms, 36 k-points, further k-points of its own for the field's response): 82 s on 16 vCPUs (AMD EPYC).", "pydefect, finite-size charge corrections, 12 runs: 2 to 3 s each on 4 vCPUs (AMD EPYC), summing to 32 s.", "Its runs, timed or not, include those on the perfect crystal, and the semilocal search for the defect's structures."]}}